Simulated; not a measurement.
{"what": "the Hf 4f and O 1s XPS lines at a defect", "defect": "interstitial H", "place": "4.2 Å from the electrode's outer plane at interface 1, in the monoclinic HfO₂", "stack": "monoclinic HfO₂(010) between TiN(001) electrodes", "model": "The clean cell has 288 atoms and an area of 107 Å², with sides of 10.6 and 10.7 Å. It repeats the electrode and the oxide with no vacuum, so it's a shorted capacitor with two interfaces, whose outer planes of metal are 21.5 Å apart. The electrode is 5 atomic planes of rock-salt TiN(001). It's strained by +2.5% and −3.0% in the plane, to fit the oxide, which has r²SCAN's lattice. The oxide has its exact formula, with no further oxygen for the electrode. From interface 1 to 2, its planes of 8 cations have 12, 12, 16, 16, 16, 16, 13 and 11 O atoms before, between and after them. The electrode has drawn O outwards, so that the oxide's outer layers are rebuilt and have O vacancies of their own. The learned potential PET-MAD annealed its faces from 2200 K, with springs that kept the electrode whole and the layers from mixing. r²SCAN took the lowest of 3 such stacks, tried 14 local disturbances on it (none of the last round lowered it by over 0.06 eV), and relaxed its atoms and period. It is one model, and a real interface has many structures. ", "method": "XPS binding energies by ΔSCF in VASP 6.6.1, with plane waves to 420 eV and PAW potentials, in the meta-GGA r²SCAN, the meta-GGA LAK and the GGA PBEsol, each self-consistent. A binding energy is the total energy with one core electron taken from one atom, less the ground state's, with the atoms held. The valence electrons relax about the hole. The hole is spherical and has no spin, and the other core electrons are frozen, so there are no multiplets, spin–orbit splittings, satellites or widths. The structures were relaxed beforehand in our DFT code's r²SCAN. The runs have the one k-point (¼, ¼, 0), 0.2 eV of Gaussian smearing and no spin. The electron goes to the Fermi level, so the cell stays neutral. The hole's periodic images are removed by this study's own model of a Gaussian charge between grounded plates, with the oxide's calculated optical permittivity. The metal's electrons screen the hole, partly on its own atom, whose gain is counted in the bands within about 1 eV of the Fermi level. Holes are made only in the metal and within about 5.5 Å of it, since in so small a cell a further one and its images can pull the oxide's conduction band down to the Fermi level. The defect has the lowest form that a search found near its site, from starts that were built by rule or proposed by learned potentials. It's named as it was built, and its bonds show what it became. Only a few of the added and near atoms have a hole. Most near ones were picked for a bond to an added atom or for the largest change of their potential in our DFT code, so they aren't typical. The Fermi level sets its charge. Its own images are removed by that model too, with the static permittivity and a charge that is fitted to the far atoms' levels. The PAW files are H, Hf_sv_GW, N, O and Ti_sv. Where mixing didn't settle, a run went on by direct minimisation, and any error from FEXCP is that first try's.", "known_errors": "Against measurements, this study's HSE06 values (r²SCAN's at metals) were off on average by 0.32 eV (28.4%) in 55 shifts of atoms at interfaces or defects (with the right sign in 50 of the 51 of 0.3 eV or more), 0.33 eV (12.1%) in 16 shifts between layers (with the right sign in 16 of the 16 of 0.3 eV or more) and 0.42 eV (42% of a typical shift of 1 eV) in 38 lines counted from another element's or from a metal's Fermi level. Our marks are 25% with nine right signs in ten for each of the first two groups, and 0.5 eV for the third. By those, the first misses. Without GeO₂'s values, whose miss led us to change Ge's PAW file, the first group was 0.29 eV (26.6%) off, and the first misses. 49 more measured values have no calculated one. A measured peak's assignment to a bonding is itself often inferred, and some were measured on another shell, as Ga's and Ge's 3d. Of the shifts in the first two groups, O's 12 were 0.50 eV (32.1%) off. As a test of the frozen core, HSE06's shifts between gas molecules were set against all-electron ΔSCF in PySCF: Hf 4f was, on average over 3 shifts, 0.29 eV (21%) too large; O 1s was, on average over 15 shifts, 0.02 eV (1%) off. The oxide's binding energies include this model's interface dipole, and are probably too high: against 18 measurements, such stacks' barriers for electrons in our DFT code's HSE06 were 0.8 eV off on average (25%) with oxidised interfaces and 1.3 eV (42%) with stoichiometric ones, mostly too low. In r²SCAN, in two stacks on Ru, a 4 × 4 mesh of k-points lowered the metal's line by 0.12 to 0.13 eV, which can be most of a metal atom's shift, and six of the oxide's by up to 0.06 eV (6% of a shift of 1 eV). In four stacks, twice the area moved eight of the oxide's lines by −0.07 to +0.12 eV. It raised most those whose hole draws part of an electron into the oxide, as happens where the barrier is low. ", "notes": ["With the defect, O148 lies 1.8 Å from its own site in the clean stack; 9 bonds beyond the defect's own atoms have formed or broken, so the changes include a rearrangement of the stack.", "The electrode has drawn O outwards, so that the oxide's outer layers are rebuilt and have O vacancies of their own. ", "No value is given where the hole and its periodic images pull an empty level of the oxide down to the Fermi level, and so draw electrons from the metal, which sudden photoemission need not do. That is so in r²SCAN, LAK and PBEsol for Hf254 in the clean stack, Hf156 in the clean stack, Hf253 in the clean stack, Hf155 in the clean stack, Hf155 with the defect and O148 with the defect."], "conventions": "A shift is positive where the binding energy is higher, and counts from a layer's mean line in the clean stack: Hf 4f and O 1s from that of the monoclinic HfO₂(010). A mean line is that of the layer's regular inner atoms, with their mean initial state and the mean screening of up to three of them. In the oxide they are those 3 to 5.5 Å from the metal, which screens them more than it would a thick film, and so unevenly that this zero is uncertain by a few tenths of an eV. A shift's initial-state part is that of the core's Kohn–Sham level in the ground state, and its final-state part is the rest, which comes from how the hole is screened. Each binding energy is calculated as a difference from the same line in a gas, and put on an absolute scale by the measured O 1s at 539.9 eV in H₂O (as given in Huang, J. Chem. Theory Comput., 20, 7990, 2024). A shift uses no measured value. Bader charges are our DFT code's, in r²SCAN, without the hole. Atoms keep their numbers in the clean stack. A depth counts from the plane that divides two layers, which an interface's own atoms can lie on either side of. Added atoms follow the last. A change is an atom's binding energy with the defect, less its own in the clean stack. Places in Å count from the defect's centre, with z across the layers.", "mean_lines_of_the_clean_stack": [{"line": "Hf 4f", "layer": "monoclinic HfO₂(010)", "inner_atoms": 9, "of_which_a_hole_counts_in_the_mean": 0, "shift_eV": "the zero", "standard_deviation_of_their_initial_state_shifts_in_PBEsol_eV": 0.33}, {"line": "O 1s", "layer": "monoclinic HfO₂(010)", "inner_atoms": 25, "of_which_a_hole_counts_in_the_mean": 3, "shift_eV": "the zero", "O 1s binding energy from the Fermi level, eV": {"r²SCAN": 531.34, "LAK": 531.37, "PBEsol": 531.31}, "standard_deviation_of_their_initial_state_shifts_in_PBEsol_eV": 0.31, "part of the line that is screening by the other layers, in the continuum model, eV": -0.27}], "the_same_atoms_in_the_clean_stack": [{"atom": "Hf155", "place": "5.4 Å into the monoclinic HfO₂(010) from the electrode's outer plane at interface 1", "bonds_angstrom": {"O151": 2.062, "O145": 2.066, "O171": 2.083, "O141": 2.089, "O163": 2.101, "O167": 2.16}, "bader_charge": 2.7}, {"atom": "O148", "place": "4.3 Å into the monoclinic HfO₂(010) from the electrode's outer plane at interface 1", "bonds_angstrom": {"Hf153": 2.004, "Hf131": 2.11, "Hf160": 2.466}, "bond_angles_degrees": [104, 119, 136], "bader_charge": -1.38, "O 1s shift, eV": {"r²SCAN": 0.14, "LAK": 0.16, "PBEsol": 0.08}, "parts_of_PBEsol's_shift_eV": {"initial_state": 0.29, "final_state": -0.21}, "O 1s binding energy from the Fermi level, eV": {"r²SCAN": 531.48, "LAK": 531.53, "PBEsol": 531.4}, "its_gain_of_electrons_with_the_hole_in_r²SCAN": 0.01}], "with_the_defect": [{"place": "4.2 Å into the monoclinic HfO₂(010) from the electrode's outer plane at interface 1", "new_bonds_angstrom": {"N109–Hf131": 2.65, "O123–Hf131": 2.22, "O128–Hf131": 2.38, "Hf131–O151": 2.22, "Hf131–H289": 2.01, "O148–Hf159": 2.3, "Hf155–H289": 1.97}, "broken_bonds_angstrom": {"N99–Hf131": 3.98, "O121–Hf131": 4.89, "O127–Hf131": 4.5, "O148–Hf160": 3.92}, "atoms_with_a_hole": [{"atom": "Hf155", "which": "bonded to the added H", "place": "5.3 Å into the monoclinic HfO₂(010) from the electrode's outer plane at interface 1", "bonds_angstrom": {"H289": 1.969, "O145": 2.098, "O141": 2.112, "O151": 2.115, "O163": 2.127, "O167": 2.15, "O171": 2.204}, "bader_charge": 2.66}, {"atom": "O148", "which": "2.6 Å from the defect's centre", "place": "4.4 Å into the monoclinic HfO₂(010) from the electrode's outer plane at interface 1", "bonds_angstrom": {"Hf153": 1.992, "Hf131": 2.203, "Hf159": 2.301}, "bond_angles_degrees": [99, 102, 159], "bader_charge": -1.35}], "near_atoms_angstrom": {"H289": [0.0, 0.0, 0.0], "Hf155": [-1.11, 1.15, 1.15], "Hf131": [-1.08, -0.93, -1.42], "O151": [-2.43, -0.18, 0.16], "O139": [0.78, -1.34, -2.03], "O148": [-0.98, -2.37, 0.25], "O123": [-1.32, 1.21, -1.94], "O145": [0.05, 2.65, 0.26], "O163": [-1.16, -0.59, 2.38], "O152": [2.75, -0.47, 0.26], "O167": [0.21, 1.91, 2.67], "O141": [-2.51, 2.36, 0.15], "O175": [1.53, -0.65, 3.1], "Hf159": [-2.77, -1.7, 1.54], "Hf160": [2.59, -1.8, 1.75], "Hf135": [2.8, -1.68, -1.55], "O124": [3.08, 0.31, -2.19]}, "PBEsol's initial-state changes of the near atoms' lines, with no hole, eV": {"Hf155 4f": -0.29, "Hf131 4f": 0.57, "O151 1s": 0.15, "O139 1s": -0.22, "O148 1s": -0.45, "O123 1s": 0.54, "O145 1s": -0.12, "O163 1s": -0.33, "O152 1s": -0.03, "O167 1s": -0.09, "O141 1s": -0.08, "O175 1s": -0.04, "Hf159 4f": 0.08, "Hf160 4f": -0.47, "Hf135 4f": 0.05, "O124 1s": -0.33}}], "median minutes for one hole on 32 CPUs, with each functional starting from the last one's orbitals": {"PBEsol": 21.6, "r²SCAN": 18.3, "LAK": 28.7}, "run_times": ["single points of the ground state in VASP, in PBEsol, then r²SCAN, then LAK, 2 runs (288 to 289 atoms): 2,265 to 6,211 s each on 32 vCPUs (AMD EPYC).", "single points with a core hole in VASP, in PBEsol, then r²SCAN, then LAK, 10 runs (288 to 289 atoms): 2,114 to 11,278 s each on 32 vCPUs (AMD EPYC, Intel Xeon)."]}